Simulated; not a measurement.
{"formula": "Gd2GeCl2", "space_group": "P-3m1", "property": "phonon spectrum", "method": {"name": "harmonic phonons by finite displacements in r²SCAN+rVV10", "program": "The DFT code for the forces and phonopy 4.13 for the dynamical matrices, with our own scripts for the force constants, their interpolation and the sums", "known_error": "In our tests of r²SCAN on magnetic insulators, mostly with a U, the highest optical frequency at Γ, without any longitudinal shift, was typically 1% from the measured one and at worst 35% (17 crystals), and the entropy, which lacks the spins' part, up to 22% too low (4). Those tests had phonopy's usual interpolation, and not this one, which hasn't been tested against measurement. It's least sure for the softest sound waves, which it can make too stiff or too soft, and so for the displacements, above all in layers, chains or molecules."}, "notes": ["The force constants are from frozen waves at 6 distinct wavevectors, on a superlattice that is at least 8 Å across. The softest waves were calculated again with more k-points.", "Its magnetic state has less symmetry than its space group, as has any distortion that comes with it, which can split modes, and where it makes two kinds of one named point, the softer is listed.", "The band gap in r²SCAN+rVV10 is too small for Born charges, so the LO–TO splitting is left out near Γ, and the top of each band of modes may be too low. So may the highest frequency, and any gap between the bands may be too wide or not be real.", "The sums over the modes are given whether or not the crystal survives to each temperature, and leave out anharmonicity, thermal expansion and the spins' part.", "An instability between the calculated wavevectors could be missed, as could a weak one to a uniform strain.", "The Debye temperature is that of a Debye spectrum with the same mean frequency, and can lie far from the usual one, which rests on the sound waves.", "The remaining notes are on the crystal's structure and ground state.", "r²SCAN+rVV10 can choose the wrong magnetic order, or give one to a crystal that really has none."], "caution": "Some of these results are doubtful; see the notes after them.", "structure": {"cell": {"a": 4.123, "c": 9.106}, "sites": [["Gd", "2d", "1/3", "2/3", 0.1794], ["Ge", "1a", 0, 0, 0], ["Cl", "2d", "1/3", "2/3", 0.6513]], "relaxed_in": "r²SCAN+rVV10", "starting_structure": "a calculated one, made by putting other elements into a structure from the Materials Project or the Crystallography Open Database and relaxing it with the learned potential PET-OMat"}, "values": {"has_imaginary_modes": false, "highest_frequency_cm-1": 229, "optical_frequencies_at_gamma_cm-1": [80, 81, 119, 136, 137, 155, 155, 160, 161, 175, 212, 223], "frequencies_at_zone_boundary_cm-1": {"A": [20, 20, 28, 78, 78, 111, 142, 144, 148, 148, 162, 163, 201, 209, 229], "M": [67, 75, 87, 93, 108, 137, 144, 152, 153, 158, 160, 177, 193, 196, 203], "L": [71, 73, 88, 92, 107, 136, 144, 152, 155, 158, 168, 178, 185, 196, 204]}, "dispersion_cm-1": {"(ζ, 0, 0)": {"ζ = 0": [0, 0, 0, 80, 81, 119, 136, 137, 155, 155, 160, 161, 175, 212, 223], "ζ = 1/8*": [23, 36, 53, 81, 89, 111, 140, 144, 152, 155, 161, 167, 177, 209, 218], "ζ = 1/4*": [50, 63, 83, 90, 99, 109, 143, 151, 155, 157, 161, 178, 183, 199, 208], "ζ = 3/8*": [67, 75, 84, 89, 107, 129, 144, 155, 155, 159, 159, 181, 189, 195, 201], "ζ = 1/2": [67, 75, 87, 93, 108, 137, 144, 151, 155, 159, 160, 177, 193, 195, 203]}, "(ζ, ζ, 0)": {"ζ = 0": [0, 0, 0, 80, 81, 119, 136, 137, 155, 155, 160, 161, 175, 212, 223], "ζ = 1/6*": [58, 73, 86, 90, 104, 109, 143, 153, 154, 158, 164, 181, 182, 196, 204], "ζ = 1/4*": [78, 81, 93, 98, 107, 126, 140, 155, 155, 161, 165, 187, 187, 189, 195], "ζ = 1/3*": [81, 82, 100, 107, 107, 128, 137, 154, 154, 164, 176, 177, 187, 192, 192], "ζ = 1/2": [67, 75, 87, 93, 108, 137, 144, 151, 155, 159, 160, 177, 193, 195, 203]}, "(0, 0, ζ)": {"ζ = 0": [0, 0, 0, 80, 81, 119, 136, 137, 155, 155, 160, 161, 175, 212, 223], "ζ = 1/8*": [8, 8, 11, 80, 80, 117, 137, 138, 154, 154, 160, 161, 178, 212, 224], "ζ = 1/4*": [14, 14, 20, 79, 79, 114, 139, 140, 152, 152, 161, 162, 187, 211, 227], "ζ = 3/8*": [18, 18, 26, 78, 79, 112, 141, 142, 149, 149, 162, 163, 196, 210, 229], "ζ = 1/2": [20, 20, 28, 78, 78, 111, 142, 144, 148, 148, 162, 163, 201, 209, 229]}}, "density_of_states": {"bin_width_cm-1": 20, "percent_of_modes": [0, 1, 2, 8, 16, 9, 4, 25, 12, 17, 5, 0]}, "mean_frequency_cm-1": 138, "mean_frequency_by_element_cm-1": {"Gd": 104, "Ge": 166, "Cl": 158}, "debye_temperature_of_the_mean_frequency_K": 264, "widest_gap_cm-1": 0, "zero_point_energy_meV_per_atom": 25.6, "vibrational_free_energy_meV_per_atom": {"50 K": 25, "100 K": 20, "200 K": -2, "298 K": -35, "600 K": -182, "1000 K": -436}, "vibrational_entropy_J_per_K_mol_atoms": {"50 K": 4.2, "100 K": 13.6, "200 K": 28.0, "298 K": 37.4, "600 K": 54.5, "1000 K": 67.1}, "isochoric_heat_capacity_J_per_K_mol_atoms": {"50 K": 8.8, "100 K": 17.9, "200 K": 22.8, "298 K": 24.0, "600 K": 24.7, "1000 K": 24.9}, "isochoric_specific_heat_at_298_K_J_per_g_K": 0.261, "mean_on_site_force_constant_N_per_m": {"Gd": 114, "Ge": 124, "Cl": 54}, "rms_displacement_along_one_axis_at_298_K_Å": {"Gd": 0.087, "Ge": 0.084, "Cl": 0.11}, "rms_displacement_along_one_axis_at_0_K_Å": {"Gd": 0.035, "Ge": 0.04, "Cl": 0.057}, "rms_displacement_by_axis_at_298_K_Å": {"Gd": {"c": 0.101, "perpendicular to c": 0.08}, "Ge": {"c": 0.094, "perpendicular to c": 0.079}, "Cl": {"c": 0.107, "perpendicular to c": 0.111}}}, "ground_state": {"method": "r²SCAN+rVV10", "program": "dft", "energy_above_hull_meV_per_atom": 0, "magnetic_order": "antiferromagnetic"}, "notes_on_the_results": {"notes": ["For the interpolation, each force constant is shared among its pair's periodic images, with weights that fall as the seventh power of their distance, and the shares are then adjusted to meet Born and Huang's conditions of rotational invariance and zero stress. That leaves the modes at the superlattice's own wavevectors as they were calculated.", "With so small a gap the electrons are smeared by 0.15 eV, as a metal's are, which can put some of them across it.", "The zone's boundary is listed only where a wave doubles the cell. The softest mode there has 72% of its kinetic energy on Gd, 16% on Ge and 12% on Cl, and moves the atoms mostly perpendicular to c.", "The spectrum has no gap wider than 6 cm⁻¹.", "The displacements are rough, since they rest on long waves that slide layers, chains or molecules past one another.", "The forces are those of its calculated antiferromagnetic order at 0 K.", "The dispersion's lines are in the reciprocal axes of the conventional cell, and run from Γ up to the wave that doubles the primitive cell. A point with * is interpolated, which is least sure for the lowest branches, and can make a real mode imaginary, or an imaginary one real. On a superlattice under 10 Å across, a low mode with * can be off by half or more, as one was in our test of HfVGe. The moments make some equivalent directions unlike. Each line is only one of those, and its indices don't say which. Without the LO–TO splitting, its longitudinal modes may be too low at ζ = 0, and any interpolated point is less sure.", "The remaining notes are on the crystal's structure and ground state.", "In r²SCAN+rVV10, a gap as narrow as this crystal's is often half the real one, or less."]}, "run_times": {"this_property": ["r²SCAN+rVV10 single point, 56 runs (spin-polarised): from 26 s (10 atoms, 384 k-points) to 7.3 min (20 atoms, 192 k-points) on 16 vCPUs, summing to 2.3 h.", "phonopy, phonon spectrum and thermal properties from given force constants (5 atoms): 2 s on 4 vCPUs (AMD EPYC).", "phonopy, phonon spectrum and thermal properties from given force constants (5 atoms): 1 s on 1 vCPU (Intel Xeon).", "phonopy, phonon density of states from given force constants (5 atoms): 1 s on 1 vCPU (Intel Xeon).", "phonopy, phonon dispersion from given force constants (5 atoms): 1 s on 1 vCPU (Intel Xeon).", "Together these used 37 vCPU-hours."]}}